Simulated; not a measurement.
{"series": "The C–Nb system: Hall coefficients", "what_changes": "the structure, and the share of Nb where the formulas differ", "about": "These values are gathered from the members' own records, and the series may have further members that aren't given here. A pair of members is compared in the methods that have both. The methods disagree on it if two put it in opposite orders, each by more than any stated margin, and it's otherwise too close to tell if one is within that margin. Signs are counted likewise. A percentage is null where the mean size is within the margin. Agreement between methods doesn't show that they're right.", "quantities": [{"quantity": "the mean weak-field Hall coefficient at 295 K, for equal mean free paths, in 1e-10 m³/C", "methods_and_checks": ["Plane-wave PAW DFT, on perfect crystals at zero pressure, some of which may really be disordered, or stable only at another pressure or temperature. The main method is r²SCAN. Every method takes the main one's 0 K lattice. The transport is semiclassical, and the scattering isn't calculated: all states are assumed to have equal paths. The mean is a third of the Hall tensor's trace, and is negative for electrons. Our Hall coefficients missed their lab check, which was fixed beforehand for equal paths. In 15 nonmagnetic compounds at room temperature, two of them silicides and none an aluminide, the main method's differed from the measured ones by a median 59%, with one sign wrong, and 5 of 14 elements' signs were wrong too. For equal times the compounds' differed by 57%, with no sign wrong. With the phonons' own scattering they differed by 39%, with no sign wrong, in the 14 that gave a value. Most of the measurements are of films or were read off figures, and three doubtful ones were left out. Other studies of three of our worst misses, which we looked for only afterwards, differ from those used by up to tenfold and lie nearer to ours, so these figures may overstate our errors up to twofold."], "members": [{"member": "NbC (Fm-3m)", "r²SCAN": -0.91, "PBEsol": -0.873, "LAK": -0.933, "HSE06": -0.939, "r²SCAN with spin–orbit coupling": -0.914}, {"member": "Nb6C5 (C2/m)", "note": "In HSE06 the program warned of a possible lower state, with a gap or unpaired spins, though true metals can get that warning too. None was searched for. In r²SCAN its bands' parts of the mean Hall coefficient for equal paths nearly cancel, so unequal scattering could change even its sign.", "r²SCAN": -2.78, "PBEsol": -2.41, "LAK": -2.95, "HSE06": -2.94, "r²SCAN with spin–orbit coupling": -2.82}, {"member": "Nb2C (P-3m1)", "note": "Its lattice has imaginary harmonic phonons at 295 K in PBEsol, of up to 0.45i meV. Whether the real crystal keeps this structure wasn't calculated.", "r²SCAN": -17.8, "PBEsol": -5.59, "LAK": -16.8, "HSE06": -16.4, "r²SCAN with spin–orbit coupling": -19.6}, {"member": "Nb2C (Pnma)", "r²SCAN": -15.6, "PBEsol": -14.6, "LAK": -14.2, "HSE06": -14.9, "r²SCAN with spin–orbit coupling": -17.0}], "agreement": {"margin": 0.05, "all methods": {"on_each_member's_sign": {"agree": 4, "disagree": 0}, "on_each_pair's_order": {"agree": 5, "disagree": 1}}, "PBEsol against r²SCAN": {"on_each_member's_sign": {"agree": 4, "disagree": 0}, "on_each_pair's_order": {"agree": 5, "disagree": 1}, "mean_difference": 3.4, "mean_absolute_difference_as_percent_of_the_mean_size": 36.7, "mean_absolute_difference_in_changes_between_members_as_percent_of_their_mean_size": 58.5}, "LAK against r²SCAN": {"on_each_member's_sign": {"agree": 4, "disagree": 0}, "on_each_pair's_order": {"agree": 6, "disagree": 0}, "mean_difference": 0.552, "mean_absolute_difference_as_percent_of_the_mean_size": 7.0, "mean_absolute_difference_in_changes_between_members_as_percent_of_their_mean_size": 9.0}, "HSE06 against r²SCAN": {"on_each_member's_sign": {"agree": 4, "disagree": 0}, "on_each_pair's_order": {"agree": 6, "disagree": 0}, "mean_difference": 0.478, "mean_absolute_difference_as_percent_of_the_mean_size": 6.2, "mean_absolute_difference_in_changes_between_members_as_percent_of_their_mean_size": 8.5}, "r²SCAN with spin–orbit coupling against r²SCAN": {"on_each_member's_sign": {"agree": 4, "disagree": 0}, "on_each_pair's_order": {"agree": 6, "disagree": 0}, "mean_difference": -0.811, "mean_absolute_difference_as_percent_of_the_mean_size": 8.7, "mean_absolute_difference_in_changes_between_members_as_percent_of_their_mean_size": 10.6}}}, {"quantity": "the mean weak-field Hall coefficient at 295 K, for equal relaxation times, in 1e-10 m³/C", "methods_and_checks": ["Plane-wave PAW DFT, on perfect crystals at zero pressure, some of which may really be disordered, or stable only at another pressure or temperature. The main method is r²SCAN. Every method takes the main one's 0 K lattice. The transport is semiclassical, and the scattering isn't calculated: all states are assumed to have equal times. The mean is a third of the Hall tensor's trace, and is negative for electrons. Our Hall coefficients missed their lab check, which was fixed beforehand for equal paths. In 15 nonmagnetic compounds at room temperature, two of them silicides and none an aluminide, the main method's differed from the measured ones by a median 59%, with one sign wrong, and 5 of 14 elements' signs were wrong too. For equal times the compounds' differed by 57%, with no sign wrong. With the phonons' own scattering they differed by 39%, with no sign wrong, in the 14 that gave a value. Most of the measurements are of films or were read off figures, and three doubtful ones were left out. Other studies of three of our worst misses, which we looked for only afterwards, differ from those used by up to tenfold and lie nearer to ours, so these figures may overstate our errors up to twofold."], "members": [{"member": "NbC (Fm-3m)", "r²SCAN": -0.925, "PBEsol": -0.869, "LAK": -0.962, "HSE06": -0.968, "r²SCAN with spin–orbit coupling": -0.935}, {"member": "Nb6C5 (C2/m)", "note": "In HSE06 the program warned of a possible lower state, with a gap or unpaired spins, though true metals can get that warning too. None was searched for. In r²SCAN its bands' parts of the mean Hall coefficient for equal paths nearly cancel, so unequal scattering could change even its sign.", "r²SCAN": -1.77, "PBEsol": -1.55, "LAK": -1.81, "HSE06": -1.81, "r²SCAN with spin–orbit coupling": -1.74}, {"member": "Nb2C (P-3m1)", "note": "Its lattice has imaginary harmonic phonons at 295 K in PBEsol, of up to 0.45i meV. Whether the real crystal keeps this structure wasn't calculated.", "r²SCAN": -32.4, "PBEsol": -22.7, "LAK": -28.6, "HSE06": -28.3, "r²SCAN with spin–orbit coupling": -34.8}, {"member": "Nb2C (Pnma)", "r²SCAN": -27.0, "PBEsol": -27.2, "LAK": -25.4, "HSE06": -26.2, "r²SCAN with spin–orbit coupling": -27.8}], "agreement": {"margin": 0.05, "all methods": {"on_each_member's_sign": {"agree": 4, "disagree": 0}, "on_each_pair's_order": {"agree": 5, "disagree": 1}}, "PBEsol against r²SCAN": {"on_each_member's_sign": {"agree": 4, "disagree": 0}, "on_each_pair's_order": {"agree": 5, "disagree": 1}, "mean_difference": 2.44, "mean_absolute_difference_as_percent_of_the_mean_size": 16.4, "mean_absolute_difference_in_changes_between_members_as_percent_of_their_mean_size": 25.0}, "LAK against r²SCAN": {"on_each_member's_sign": {"agree": 4, "disagree": 0}, "on_each_pair's_order": {"agree": 6, "disagree": 0}, "mean_difference": 1.33, "mean_absolute_difference_as_percent_of_the_mean_size": 8.8, "mean_absolute_difference_in_changes_between_members_as_percent_of_their_mean_size": 11.0}, "HSE06 against r²SCAN": {"on_each_member's_sign": {"agree": 4, "disagree": 0}, "on_each_pair's_order": {"agree": 6, "disagree": 0}, "mean_difference": 1.2, "mean_absolute_difference_as_percent_of_the_mean_size": 8.0, "mean_absolute_difference_in_changes_between_members_as_percent_of_their_mean_size": 11.1}, "r²SCAN with spin–orbit coupling against r²SCAN": {"on_each_member's_sign": {"agree": 4, "disagree": 0}, "on_each_pair's_order": {"agree": 6, "disagree": 0}, "mean_difference": -0.795, "mean_absolute_difference_as_percent_of_the_mean_size": 5.2, "mean_absolute_difference_in_changes_between_members_as_percent_of_their_mean_size": 6.8}}}, {"quantity": "the mean weak-field Hall coefficient at 295 K, for the phonons' own scattering, in 1e-10 m³/C", "methods_and_checks": ["Plane-wave PAW DFT, on perfect crystals at zero pressure, some of which may really be disordered, or stable only at another pressure or temperature. The main method is r²SCAN. The linearised Boltzmann equation was solved at 295 K, at each functional's own 0 K lattice and without spin–orbit coupling, with harmonic phonons and their couplings from density-functional perturbation theory. It leaves out thermal expansion, anharmonicity, defects and all other scattering. The mean is a third of the Hall tensor's trace, and is negative for electrons. Our Hall coefficients missed their lab check, which was fixed beforehand for equal paths. In 15 nonmagnetic compounds at room temperature, two of them silicides and none an aluminide, the main method's differed from the measured ones by a median 59%, with one sign wrong, and 5 of 14 elements' signs were wrong too. For equal times the compounds' differed by 57%, with no sign wrong. With the phonons' own scattering they differed by 39%, with no sign wrong, in the 14 that gave a value. Most of the measurements are of films or were read off figures, and three doubtful ones were left out. Other studies of three of our worst misses, which we looked for only afterwards, differ from those used by up to tenfold and lie nearer to ours, so these figures may overstate our errors up to twofold."], "members": [{"member": "NbC (Fm-3m)", "r²SCAN": -0.602, "PBEsol": -0.545, "RPBE": -0.539}, {"member": "Nb2C (P-3m1)", "note": "Its lattice has imaginary harmonic phonons at 295 K in PBEsol, of up to 0.45i meV. Whether the real crystal keeps this structure wasn't calculated. There's no value in PBEsol.", "r²SCAN": -34.3, "RPBE": -29.5}], "agreement": {"margin": 0.05, "all methods": {"on_each_member's_sign": {"agree": 2, "disagree": 0}, "on_each_pair's_order": {"agree": 1, "disagree": 0}}, "RPBE against r²SCAN": {"on_each_member's_sign": {"agree": 2, "disagree": 0}, "on_each_pair's_order": {"agree": 1, "disagree": 0}, "mean_difference": 2.43, "mean_absolute_difference_as_percent_of_the_mean_size": 13.9, "mean_absolute_difference_in_changes_between_members_as_percent_of_their_mean_size": 14.1}}}, {"quantity": "the transverse magnetoresistance at 295 K, in 10 T and for a path of 10 nm, in %", "methods_and_checks": ["Plane-wave PAW DFT, on perfect crystals at zero pressure, some of which may really be disordered, or stable only at another pressure or temperature. The main method is r²SCAN. Every method takes the main one's 0 K lattice. The transport is semiclassical, and the scattering isn't calculated: all states are assumed to have equal paths. It's a mean over three axes at right angles, and has no lab check."], "members": [{"member": "NbC (Fm-3m)", "r²SCAN": 0.27, "PBEsol": 0.28, "LAK": 0.25, "HSE06": 0.25, "r²SCAN with spin–orbit coupling": 0.26}, {"member": "Nb6C5 (C2/m)", "note": "In HSE06 the program warned of a possible lower state, with a gap or unpaired spins, though true metals can get that warning too. None was searched for.", "r²SCAN": 2.2, "PBEsol": 2.2, "LAK": 2.2, "HSE06": 2.2, "r²SCAN with spin–orbit coupling": 2.1}, {"member": "Nb2C (P-3m1)", "note": "Its lattice has imaginary harmonic phonons at 295 K in PBEsol, of up to 0.45i meV. Whether the real crystal keeps this structure wasn't calculated.", "r²SCAN": 2.8, "PBEsol": 3.1, "LAK": 2.2, "HSE06": 2.3, "r²SCAN with spin–orbit coupling": 2.5}, {"member": "Nb2C (Pnma)", "r²SCAN": 3.3, "PBEsol": 3.4, "LAK": 3.3, "HSE06": 3.3, "r²SCAN with spin–orbit coupling": 3.4}], "agreement": {"margin": 0.01, "all methods": {"on_each_member's_sign": {"agree": 4, "disagree": 0}, "on_each_pair's_order": {"agree": 5, "disagree": 0, "too_close_to_tell": 1}}, "PBEsol against r²SCAN": {"on_each_member's_sign": {"agree": 4, "disagree": 0}, "on_each_pair's_order": {"agree": 6, "disagree": 0}, "mean_difference": 0.103, "mean_absolute_difference_as_percent_of_the_mean_size": 4.8, "mean_absolute_difference_in_changes_between_members_as_percent_of_their_mean_size": 10.2}, "LAK against r²SCAN": {"on_each_member's_sign": {"agree": 4, "disagree": 0}, "on_each_pair's_order": {"agree": 5, "disagree": 0, "too_close_to_tell": 1}, "mean_difference": -0.155, "mean_absolute_difference_as_percent_of_the_mean_size": 7.2, "mean_absolute_difference_in_changes_between_members_as_percent_of_their_mean_size": 18.8}, "HSE06 against r²SCAN": {"on_each_member's_sign": {"agree": 4, "disagree": 0}, "on_each_pair's_order": {"agree": 6, "disagree": 0}, "mean_difference": -0.13, "mean_absolute_difference_as_percent_of_the_mean_size": 6.1, "mean_absolute_difference_in_changes_between_members_as_percent_of_their_mean_size": 15.7}, "r²SCAN with spin–orbit coupling against r²SCAN": {"on_each_member's_sign": {"agree": 4, "disagree": 0}, "on_each_pair's_order": {"agree": 6, "disagree": 0}, "mean_difference": -0.0775, "mean_absolute_difference_as_percent_of_the_mean_size": 6.0, "mean_absolute_difference_in_changes_between_members_as_percent_of_their_mean_size": 13.3}}}]}